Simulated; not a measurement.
{"formula": "ZnSb", "space_group": "Pa-3", "property": "sound speeds, the Debye temperature, and rough estimates of the thermal conductivity", "method": {"name": "Christoffel's equation for sound, starting from the crystal as relaxed in vdW-DF2", "program": "VASP 6.6.1", "run_in": "vdW-DF2", "by_quantity": ["Debye temperature, longitudinal speed of sound, transverse speed of sound: vdW-DF2, from the elastic constants"], "in_general": "The elastic constants, from strained cells in the ground state's own method, give the speeds and the Debye temperature. Cahill's model gives the conductivity of a glass, and Slack's formula a rough one for the crystal, with no scattering calculated and the anharmonicity guessed from Poisson's ratio. In our test on 51 measured crystals, with r²SCAN's elastic constants, Slack's was typically off by a factor of 2.6, either way. The ground state's own program gives the stresses. Our own scripts fit the elastic constants to them, and apply the published formulas."}, "values": {"longitudinal_sound_speed_of_a_polycrystal_in_km/s": 2.96, "shear_sound_speed_of_a_polycrystal_in_km/s": 1.52, "Debye_mean_of_the_sound_speeds_in_km/s": 1.66, "highest_sound_speed_in_any_direction_in_km/s": 3.26, "lowest_sound_speed_in_any_direction_in_km/s": 1.07, "acoustic_impedance_of_a_polycrystal_in_MRayl": 15.4, "Debye_temperature_from_the_elastic_constants_in_K": 160, "least_lattice_thermal_conductivity_at_300_K_by_Cahill's_model_in_W/(m_K)": 0.34, "lattice_thermal_conductivity_at_300_K_by_Slack's_formula_in_W/(m_K)": null}, "structure": {"cell": {"a": 7.816}, "sites": [["Zn", "8c", 0.1267, 0.1267, 0.1267], ["Sb", "8c", 0.392, 0.392, 0.392]], "relaxed_in": "vdW-DF2", "starting_structure": "a measured one from the Crystallography Open Database"}, "notes_on_the_results": {"notes": ["Sound, from the elastic constants by VASP's vdW-DF2: in a polycrystal 2.96 km/s lengthwise and 1.52 in shear, from a bulk modulus of 29.7 GPa, a shear modulus of 12.0 GPa and a density of 5.21 g/cm³. Its acoustic impedance is 15.4 MRayl.", "The three waves' speeds in km/s are 2.69, 1.92 and 1.92 along a. Over all directions they range from 1.07 to 3.26.", "Debye temperature: 160 K, from a mean speed of 1.66 km/s, which is over the single crystal's directions and weights the slowest waves most.", "Cahill's model gives 0.34 W/(m K) at 300 K for the conductivity that its lattice would have as a glass, which is roughly the least that it could have.", "In vdW-DF2 it is a metal, whose electrons carry and scatter heat, so Slack's estimate is left out."]}, "run_times": {"this_calculation": ["The learned potential PET-OMat, finite-difference Hessian to precondition DFT's relaxation, 6 runs (16 atoms): 8 to 11 s each on 4 vCPUs (Intel Xeon), summing to 56 s.", "VASP, vdW-DF2 relaxation in a fixed cell for the elastic constants, 6 runs (16 atoms, 8×8×8 k-mesh): from 60 min to 1.7 h (both of those: 5 steps) on 32 vCPUs, summing to 8.2 h.", "Together these used 264 vCPU-hours."]}}